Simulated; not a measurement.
{"formula": "NiNb2O6", "space_group": "Pbcn", "property": "relaxed structure and ground state", "method": {"name": "B3LYP", "program": "dft", "in_general": "The crystal is relaxed with density functional theory in a plane-wave PAW code, using B3LYP, a hybrid functional that was fitted to molecules, with a fifth of exact exchange, with spin. DFT starts from a learned potential's guess (PET-MAD or PET-OMat) where that lies near the starting structure, and from the starting structure too where the guess goes far. A few collinear magnetic orders are tried wherever a moment survives, and the relaxation keeps the starting symmetry unless such an order lowers it. All this is at 0 K, for perfectly ordered crystals, without zero-point energy, spin–orbit coupling, a Hubbard U or long-range dispersion forces. Here r²SCAN relaxes each crystal first and searches its magnetic orders. B3LYP then relaxes it again on a coarser k-mesh, and its energy is corrected to the usual mesh by the change that r²SCAN shows between the two. In HSE06, where we tested it, that leaves an error of about 2 meV per atom in an insulator, and up to 20 in a metal. Where both functionals give a crystal no moments and a gap of over 0.15 eV, and r²SCAN shows that the coarser mesh displaces its structure, that is corrected in the same way.", "caveats": ["Elemental Ni's magnetic order and energy are in doubt, since its d orbitals have several states. In our tests in HSE06, a ferromagnet of lower symmetry lay 0.05 eV per atom below the cubic one that was compared."]}, "notes": ["Elemental Ni's magnetic order and energy are in doubt, since its d orbitals have several states. In our tests in HSE06, a ferromagnet of lower symmetry lay 0.05 eV per atom below the cubic one that was compared."], "structure": {"cell": {"a": 14.161, "b": 5.761, "c": 5.062}, "sites": [["Ni", "4c", 0, 0.1534, 0.25], ["Nb", "8d", 0.1593, 0.3192, 0.7494], ["O", "8d", 0.0788, 0.1191, 0.9093], ["O", "8d", 0.0958, 0.3924, 0.4271], ["O", "8d", 0.2443, 0.3734, 0.0812]], "relaxed_in": "B3LYP", "starting_structure": "a measured one from the Crystallography Open Database", "before_relaxation": {"space_group": "Pbcn", "cell": {"a": 14.032, "b": 5.687, "c": 5.033}, "sites": [["Ni", "4c", 0, 0.1554, 0.25], ["Nb", "8d", 0.1591, 0.319, 0.745], ["O", "8d", 0.079, 0.117, 0.912], ["O", "8d", 0.094, 0.391, 0.425], ["O", "8d", 0.243, 0.378, 0.078]]}}, "values": {"volume_Å3_per_atom": 11.47, "density_g_per_cm3": 5.48, "formation_energy_eV_per_atom": -2.647, "band_gap_eV": 4.35, "least_direct_gap_eV": 4.64, "magnetic_order": "ferromagnetic", "net_spin_moment_μB_per_formula_unit": 2.0, "largest_atomic_spin_moment_μB": 1.7}, "measured": ["Measured at an unlisted temperature: a = 14.032 Å, b = 5.687 Å and c = 5.033 Å (Wichmann and Müller-Buschbaum, Zeitschrift für anorganische und allgemeine Chemie, 1983; COD 2002316). The relaxed volume is 2.8% larger. In the measured cell, the relaxed fractional coordinates put every atom within 0.04 Å of its measured place."], "notes_on_the_results": {"notes": ["Relaxed NiNb₂O₆: space group Pbcn, 36 atoms in the primitive cell, 11.47 Å³ per atom, 5.48 g/cm³", "Neighbours: Ni has 6 O (2 at 2.06, 2 at 2.09 and 2 at 2.13 Å) [NiO₆ octahedron, angles 82 to 99°]. Nb has 6 O at 1.81 to 2.30 Å [NbO₆ octahedron, uneven bonds, angles 76 to 106°]. O1 has 1 Nb at 1.81 Å and 2 Ni at 2.06 and 2.09 Å. O2 has 2 Nb at 1.91 and 2.09 Å and 1 Ni at 2.13 Å. O3 has 3 Nb (1 at 1.96, 1 at 2.09 and 1 at 2.30 Å). The shortest Ni–Ni distance is 3.09 Å, Nb–Nb 3.28 Å and Ni–Nb 3.52 Å.", "Formation energy: −2.647 eV per atom, from ferromagnetic fcc Ni (space group Fm-3m), bcc Nb (space group Im-3m) and O₂ molecules.", "Magnetism: undecided, since B3LYP can't rank its best parallel and opposed orders. The results here are for the one that is ferromagnetic, with a net moment of 2.00 μB per formula unit (μ₀M = 0.226 T). The moments within atomic spheres, whose radii are about 0.4 of each atom's shortest bond and so grow with it, are Ni 1.70, O1 0.06 μB. r²SCAN searched the magnetic orders from 12 collinear starts, and its best with opposed spins was then relaxed in B3LYP too. In B3LYP that lies 0.2 meV per Ni above parallel spins, which is too little to rank them. r²SCAN favours opposed spins, so an order that wasn't run in B3LYP may lie lower than either. So that difference isn't given as the energy between orders. In r²SCAN itself, the best order with opposed spins lies 0.3 meV per Ni below parallel spins.", "r²SCAN had relaxed the crystal to 11.12 Å³ per atom.", "Band gap (B3LYP): 4.35 eV, from the top of the valence bands at a point near k = (0, 0, 0.33) in the majority spin to the bottom of the conduction bands at a point near k = (0, 0, 0.17) in the other. At their nearest, the two edges' k-points lie 0.21 Å⁻¹ apart. The least direct gap within one spin is 4.64 eV, at a point near k = (0, 0, 0.13). On this structure r²SCAN's gap is 2.51 eV, from a point near k = (0, 0.33, 0.17) to a point near k = (0, 0, 0.17), and its least direct gap within one spin is 2.53 eV. Here k is in the reciprocal axes of the conventional cell."]}, "run_times": {"this_calculation": ["The learned potential PET-OMat, first guess at the structure, which DFT may not use (36 atoms): 10 s on 4 vCPUs (AMD EPYC).", "r²SCAN single point, 10 runs: from 13 s (36 atoms, 6 k-points, spin-polarised) to 93 s (36 atoms, 18 k-points, spin-polarised, light settings) on 4 vCPUs, summing to 10 min.", "r²SCAN single point, 14 runs (spin-polarised): from 6 s (36 atoms, 18 k-points, light settings) to 91 s (36 atoms, 100 k-points) on 16 vCPUs, summing to 7.8 min.", "r²SCAN relaxation (36 atoms, 24 k-points, spin-polarised, 6 steps): 13 s on 16 vCPUs (AMD EPYC).", "B3LYP single point (36 atoms, 6 k-points, spin-polarised): 46 s on 16 vCPUs (Intel Xeon).", "B3LYP single point (72 atoms, 3 k-points, spin-polarised): 37 s on 32 vCPUs (AMD EPYC).", "PBEsol+U single point (36 atoms, 9 k-points, spin-polarised): 25 s on 4 vCPUs (Intel Xeon Platinum 8259CL).", "PBEsol+U single point (72 atoms, 9 k-points, spin-polarised): 20 s on 16 vCPUs (AMD EPYC).", "B3LYP single point (36 atoms, 6 k-points, spin-polarised): 3.9 min on 16 vCPUs (Intel Xeon).", "B3LYP single point (72 atoms, 3 k-points, spin-polarised): 11 min on 32 vCPUs (Intel Xeon).", "B3LYP relaxation (36 atoms, 6 k-points, spin-polarised, 6 steps): 2.6 min on 16 vCPUs (Intel Xeon).", "B3LYP relaxation (72 atoms, 3 k-points, spin-polarised, 6 steps): 2.4 min on 32 vCPUs (AMD EPYC).", "r²SCAN single point with band energies, 2 runs (36 atoms, 100 k-points, spin-polarised): 52 s (bands at 23 k-points) and 2.5 min (bands at 50 k-points) on 16 vCPUs (Intel Xeon).", "B3LYP single point with band energies (36 atoms, 18 k-points, bands at 3 k-points, spin-polarised): 1.9 min on 16 vCPUs (Intel Xeon).", "Together these used 14 vCPU-hours."]}}